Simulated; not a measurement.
{"formula": "Sr2IrPtZn6", "space_group": "Fm-3m", "property": "relaxed structure and formation energy", "method": {"name": "r²SCAN", "program": "dft", "known_error": "On alloys and other crystals with few anions or none in our tests, it missed measured formation enthalpies by 0.05 eV per atom and volumes by 1.5% on average. Its competing phases and elements may have used any of our builds. Put on one zero, their energies agreed within 0.13 meV per atom in nine of ten, but about one magnetic run in fifty ended in another state."}, "notes": ["A learned potential took the relaxation's first steps, and DFT finished it. No distortion of lower symmetry was looked for, except any that an order of spins or orbitals brings, so the crystal may be unstable against one.", "The values with spin–orbit coupling rest on a further run, with no atom moved. All the others leave it out.", "The hull is built from a list of measured and predicted phases of these elements, in the same method. Most of those were relaxed by a learned potential and then loosely by DFT, which in a few left the potential's cell as it was.", "In our tests the cohesive energies of 22 transition metals missed by 0.4 eV per atom on average, and a compound carries its elements' errors in proportion.", "The states at the Fermi level are averaged over about 0.1 eV.", "The formation energy is relative to fcc Sr (ferromagnetic in r²SCAN, unlike the real metal; the moments lower that metal by about 8 meV per Sr atom), fcc Ir, fcc Pt and hcp Zn.", "Our list of phases has no other structure of this formula, so none was compared."], "values": {"formation_energy_eV_per_atom": -0.41, "energy_above_hull_meV_per_atom": 51, "cohesive_energy_eV_per_atom": 2.93, "band_gap_eV": 0.0, "states_at_fermi_level_per_eV_per_atom": 0.19, "unenhanced_sommerfeld_coefficient_mJ_per_K2_per_mol_of_atoms": 0.44, "density_g_per_cm3": 7.1, "volume_Å3_per_atom": 22.32, "magnetic_order": "none", "formation_energy_with_spin_orbit_eV_per_atom": -0.406, "band_gap_with_spin_orbit_eV": 0.0, "states_at_fermi_level_with_spin_orbit_per_eV_per_atom": 0.19, "dimensions_of_bonding": 3, "is_polar": false, "nearest_neighbours_Å": {"Ir–Zn": 2.4, "Pt–Zn": 2.42, "Sr–Zn": 3.4}, "neighbours": {"Sr": "12 Zn at 3.40 Å [cuboctahedron]", "Ir": "6 Zn at 2.40 Å [octahedron]", "Pt": "6 Zn at 2.42 Å [octahedron]", "Zn": "1 Ir at 2.40 Å, 1 Pt at 2.42 Å (Ir–Zn–Pt 180°), 8 Zn (4 at 3.39 and 4 at 3.42 Å) and 4 Sr at 3.40 Å"}, "lowest_mixture_of_other_formulas": [{"formula": "SrIrZn3", "space_group": "P4/nmm", "share_of_atoms": 0.5, "formation_energy_eV_per_atom": -0.379, "structure_is_from": "OQMD"}, {"formula": "SrPtZn2", "space_group": "Pnma", "share_of_atoms": 0.337, "formation_energy_eV_per_atom": -0.632, "structure_is_by_analogy": true}, {"formula": "Sr4Zn51", "space_group": "R-3", "share_of_atoms": 0.108, "formation_energy_eV_per_atom": -0.219, "structure_is_from": "the Materials Project"}, {"formula": "SrPt2Zn4", "space_group": "P4_2/mnm", "share_of_atoms": 0.055, "formation_energy_eV_per_atom": -0.633, "structure_is_by_analogy": true}], "energy_above_that_mixture_meV_per_atom": 51}, "structure": {"cell": {"a": 9.629}, "sites": [["Sr", "8c", 0.25, 0.25, 0.25], ["Ir", "4a", 0, 0, 0], ["Pt", "4b", 0.5, 0.5, 0.5], ["Zn", "24e", 0.2489, 0, 0]], "relaxed_in": "r²SCAN", "before_relaxation": {"source": "a calculated one from the Alexandria database", "space_group": "Fm-3m", "cell": {"a": 9.743}, "sites": [["Sr", "8c", 0.25, 0.25, 0.25], ["Ir", "4a", 0, 0, 0], ["Pt", "4b", 0.5, 0.5, 0.5], ["Zn", "24e", 0.2489, 0, 0]]}}, "notes_on_the_results": {"notes": ["No lower state came from starting with parallel spins."]}, "run_times": {"relaxation_and_ground_state": ["The learned potential PET-MAD, first guess at the structure, which DFT may not use (10 atoms): 10 s on 4 vCPUs (Intel Xeon).", "r²SCAN single point, 5 runs (10 atoms): from 7 s (4×4×4 k-mesh, spin-polarised) to 11 s (432 k-points) on 4 vCPUs (AMD EPYC), summing to 41 s.", "r²SCAN relaxation (10 atoms, 6×6×6 k-mesh, 5 steps): 14 s on 4 vCPUs (AMD EPYC).", "r²SCAN single point with band energies (10 atoms, 6×6×6 k-mesh, bands at 45 k-points): 16 s on 4 vCPUs (AMD EPYC).", "r²SCAN single point with density of states (10 atoms, 5×5×5 k-mesh, 10×10×10 k-mesh for the density of states): 12 s on 4 vCPUs (AMD EPYC).", "r²SCAN+SOC single point with density of states (10 atoms, 5×5×5 k-mesh, 10×10×10 k-mesh for the density of states): 14 s on 16 vCPUs (AMD EPYC).", "Together these used 9.9 vCPU-minutes."]}}